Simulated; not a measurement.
{"material": "LaRh₃ on AlGaN₂(10-10)", "family": "contacts to nitride semiconductors", "design": {"semiconductor": "AlGaN2", "face": "(10-10)", "contact": "LaRh3"}, "name": "LaRh₃ on AlGaN₂(10-10)", "semiconductor": "AlGaN2", "semiconductor_face": "(10-10)", "contact": "LaRh3", "contact_structure": "relaxed from COD 1539391", "contact_space_group": "R-3m", "spin": "none, so any magnetic order is left out", "terminating_element": null, "segregated_element": null, "method": "Periodic cells of alternating semiconductor and contact, each with two interfaces and its own orientation of the contact, which takes the strain. The learned potential PET-MAD chose each cell's endings and arrangement. Our DFT code then relaxed all but the semiconductor's middle in r²SCAN (PAW, 480 eV). A barrier joins r²SCAN's Fermi level to the bulk's HSE06 band edges through the electrostatic potential in that middle, with spin–orbit coupling in the valence edge. It is the named face's, and the interface energy is the mean of that face's and the opposite one's. The interface energy is against the bulk semiconductor and the strained contact, whose strain energy is the learned potential's, at the chemical potentials given, which are in the middle of any range that is left free, and against the pure element for any added atoms. That with no reservoir has each cell at the potentials that favour it least, of those that the two crystals allow with the difference between the two mixed elements held as given. A relaxation has settled once its forces are under 0.12 eV/Å and the next step promises under 0.03 eV, or once they are under 0.35 eV/Å and two steps have gained under 0.03 eV.", "check_against_measurements": {"summary": "This method failed its comparison with measurements on such contacts. Against published electron barriers of 13 contacts on GaN and AlN, it was 1.16 eV off (root mean square), though studies of n-type and p-type layers differ by more than that among themselves. Within one study, the difference between two contacts was 1.00 eV off, which is worse than the 0.42 eV of predicting none. AlGaN₂, BN, most compounds and interface energies are unchecked. That comparison came before the search was made to favour stoichiometric faces, and a rerun of most of its cases was still worse than predicting none. The calculated gaps of GaN and AlN are 3.15 and 5.61 eV, against a measured 3.43 (Liu et al., MRS Proceedings) and 6.02 (Physical Review B 82, 075208, 2010). So these values are this method's, and aren't known to be a real contact's.", "properties": {}}, "notes": ["this face is nonpolar, but the ordered crystal's two sides differ, so the barrier is one side's, and is rough, as the potential's slope in the semiconductor's middle is followed in a straight line to the face", "every interface is clean and at 0 K; the search lets the outer 3 to 4 Å of each crystal mix, which for a reactive metal can take up most or all of the contact, as that may be only 11 Å thick", "the search is short and can miss the lowest arrangement, and the barriers have no image lowering or band bending", "the k-mesh is shifted to leave out the zone's centre, so states at a band's very edge aren't sampled; a negative barrier means that the Fermi level lies in the band, and its size is rough", "VASP supplied the band edges' small steps from the k-mesh to the true extrema, and the spin–orbit shift", "the two mixed elements' chemical potentials differ as the energies of formation of AlN and GaN do, or as nearly as the contact allows", "in choosing the cells, any more or less N than a stoichiometric face has was priced at whichever end of the semiconductor's range of chemical potentials favours it least", "AlGaN₂ is an ordered crystal, which stands for the alloy with equal parts"], "electron_barrier_eV": 2.27, "hole_barrier_eV": 1.91, "hse06_band_gap_eV": 4.18, "interface_energy_J_per_m2": 0.95, "interface_energy_with_no_reservoir_J_per_m2": 1.71, "values_are": "means over the cells", "cells_without_a_result": 0, "barrier_standard_error_eV": 0.36, "barrier_standard_error_is": "from these cells' scatter", "chemical_potentials_against_the_elements_eV": {"Al": -2.6, "Ga": -0.65, "N": -0.65, "La": -1.1, "Rh": -0.37}, "cells": [{"contact_face": "(01-12)", "contact_strains_percent": [0.7, -4.1], "area_angstrom2": 48.1, "formula": "Al27Ga30La12N57Rh25", "electron_barrier_eV": 1.91, "hole_barrier_eV": 2.27, "interface_energy_J_per_m2": 0.96, "rough_electron_barrier_at_the_opposite_face_eV": 2.44, "k_mesh": [6, 4, 1], "largest_force_eV_per_angstrom": 0.068, "relaxation_settled": true, "thickest_mixed_layer_angstrom": 1.0, "contact_atoms": 37, "contact_atoms_over_3.6_angstrom_from_the_semiconductors": 24, "structure_from_the_learned_potential": {"lattice_angstrom": [[0.0, 5.098, 0.0], [-9.436, 0.0, 0.0], [-2.783, -0.55, 40.956]], "species": ["Rh", "Rh", "Rh", "La", "Rh", "La", "Rh", "Rh", "Rh", "La", "Rh", "Ga", "Ga", "N", "Ga", "N", "La", "N", "Al", "Al", "N", "N", "N", "Al", "Ga", "N", "Ga", "N", "N", "Ga", "N", "Al", "Al", "Al", "N", "N", "N", "N", "N", "Ga", "Ga", "Ga", "Al", "N", "Al", "N", "Al", "N", "Ga", "N", "Ga", "N", "Ga", "N", "Al", "N", "Al", "N", "Al", "N", "Ga", "N", "Ga", "N", "Ga", "N", "Al", "N", "Al", "N", "Al", "N", "Ga", "N", "Ga", "N", "Ga", "N", "Al", "N", "Al", "N", "Al", "N", "Ga", "N", "Ga", "N", "Ga", "N", "Al", "N", "Al", "N", "Al", "N", "Ga", "N", "Ga", "N", "Ga", "N", "Al", "Al", "Al", "N", "N", "N", "N", "N", "N", "Ga", "Ga", "Ga", "Al", "Al", "Al", "N", "N", "N", "N", "N", "N", "Ga", "Ga", "Ga", "La", "La", "Rh", "La", "Rh", "Rh", "Rh", "La", "Rh", "La", "Rh", "Rh", "Rh", "Rh", "Rh", "Rh", "La", "Rh", "La", "Rh", "Rh", "La", "Rh", "Rh", "Rh"], "cartesian_positions_angstrom": [[-2.945, 3.741, -18.051], [-5.281, 2.409, -18.081], [-2.93, 1.177, -18.045], [-9.237, 5.114, -17.691], [-7.944, 2.549, -17.317], [-5.732, 4.915, -16.758], [-1.059, 2.563, -16.578], [-3.706, 2.443, -15.905], [-6.257, 2.42, -15.398], [-2.114, 5.089, -15.218], [-8.637, 3.66, -14.944], [-7.94, 0.94, -14.155], [-4.764, 1.194, -13.806], [-0.113, 0.218, -13.357], [-6.483, 3.502, -13.291], [-3.139, 0.534, -13.165], [-1.423, 2.472, -13.141], [-6.34, 0.33, -13.098], [-9.428, 5.012, -11.412], [-3.147, 5.064, -11.372], [-6.311, 3.225, -11.381], [-3.061, 3.196, -11.355], [-0.061, 3.148, -11.306], [-6.297, 5.139, -11.237], [-4.666, 2.558, -10.533], [-1.556, 0.58, -10.478], [-7.9, 2.523, -10.488], [-7.901, 0.568, -10.45], [-4.704, 0.592, -10.438], [-1.59, 2.543, -10.278], [-4.721, 3.206, -8.669], [-1.567, 5.112, -8.627], [-4.71, 5.105, -8.627], [-7.877, 5.094, -8.627], [-7.86, 3.197, -8.65], [-1.574, 3.225, -8.528], [-6.294, 0.576, -7.731], [-3.144, 0.588, -7.72], [-9.436, 0.584, -7.714], [-6.286, 2.544, -7.744], [-3.177, 2.55, -7.7], [-9.41, 2.545, -7.695], [-6.291, 0.008, -5.907], [-6.29, 3.207, -5.916], [-3.144, 0.011, -5.899], [-3.152, 3.215, -5.892], [-9.436, 0.01, -5.896], [-9.431, 3.214, -5.889], [-7.864, 2.55, -4.994], [-7.864, 0.584, -4.994], [-4.718, 2.55, -4.994], [-4.718, 0.584, -4.994], [-1.573, 2.55, -4.994], [-1.573, 0.584, -4.994], [-4.718, 0.012, -3.178], [-4.718, 3.217, -3.178], [-1.573, 0.012, -3.178], [-1.573, 3.217, -3.178], [-7.864, 0.012, -3.178], [-7.864, 3.217, -3.178], [-6.291, 2.55, -2.27], [-6.291, 0.584, -2.27], [-3.145, 2.55, -2.27], [-3.145, 0.584, -2.27], [-9.436, 2.55, -2.27], [-9.436, 0.584, -2.27], [-3.145, 0.012, -0.454], [-3.145, 3.217, -0.454], [-9.436, 0.012, -0.454], [-9.436, 3.217, -0.454], [-6.291, 0.012, -0.454], [-6.291, 3.217, -0.454], [-4.718, 2.55, 0.454], [-4.718, 0.584, 0.454], [-1.573, 2.55, 0.454], [-1.573, 0.584, 0.454], [-7.864, 2.55, 0.454], [-7.864, 0.584, 0.454], [-1.573, 0.012, 2.27], [-1.573, 3.217, 2.27], [-7.864, 0.012, 2.27], [-7.864, 3.217, 2.27], [-4.718, 0.012, 2.27], [-4.718, 3.217, 2.27], [-3.145, 2.55, 3.178], [-3.145, 0.584, 3.178], [-9.436, 2.55, 3.178], [-9.436, 0.584, 3.178], [-6.291, 2.55, 3.178], [-6.291, 0.584, 3.178], [-9.436, 0.012, 4.994], [-9.436, 3.217, 4.994], [-6.291, 0.012, 4.994], [-6.291, 3.217, 4.994], [-3.145, 0.012, 4.994], [-3.145, 3.217, 4.994], [-1.568, 2.556, 5.914], [-1.569, 0.589, 5.899], [-7.866, 2.556, 5.912], [-7.869, 0.59, 5.895], [-4.719, 2.554, 5.897], [-4.717, 0.592, 5.876], [-4.711, 5.113, 7.66], [-7.885, 5.113, 7.693], [-1.555, 5.115, 7.701], [-4.723, 3.221, 7.728], [-7.874, 3.217, 7.756], [-1.558, 3.217, 7.757], [-6.29, 0.601, 8.533], [-3.145, 0.6, 8.553], [-9.434, 0.588, 8.636], [-3.149, 2.56, 8.64], [-6.291, 2.559, 8.65], [-9.431, 2.556, 8.704], [-6.28, 5.091, 10.261], [-3.146, 5.114, 10.313], [-0.003, 5.121, 10.45], [-3.163, 3.232, 10.477], [-6.298, 3.219, 10.514], [-9.423, 3.218, 10.598], [-4.722, 0.586, 11.246], [-7.818, 0.557, 11.285], [-1.6, 0.607, 11.297], [-1.602, 2.588, 11.486], [-4.707, 2.606, 11.505], [-7.845, 2.531, 11.563], [-6.308, 0.264, 13.094], [-2.965, 0.362, 13.278], [-2.328, 3.056, 13.935], [-9.233, 4.516, 13.919], [-4.925, 2.568, 14.146], [-7.594, 2.506, 14.317], [-0.688, 1.802, 15.493], [-5.43, 4.561, 16.024], [-3.299, 1.922, 16.224], [-1.893, 4.451, 16.785], [-5.978, 1.984, 16.758], [-8.35, 3.223, 16.903], [-8.253, 0.66, 16.892], [-6.546, 4.408, 18.558], [-4.192, 0.664, 18.47], [-4.156, 3.175, 18.444], [-1.023, 1.92, 18.763], [-9.092, 4.479, 19.166], [-7.004, 1.893, 19.923], [-2.322, 4.472, 19.946], [-4.953, 4.459, 20.672], [-3.561, 1.946, 21.163], [-0.447, 3.187, 21.438], [-0.451, 0.629, 21.437], [-7.532, 4.463, 21.386]]}, "structure_relaxed_in_r2scan": {"lattice_angstrom": [[0.0, 5.098, 0.0], [-9.436, 0.0, 0.0], [-2.764, -0.528, 40.991]], "species": ["Rh", "Rh", "Rh", "La", "Rh", "La", "Rh", "Rh", "Rh", "La", "Rh", "Ga", "Ga", "N", "Ga", "N", "La", "N", "Al", "Al", "N", "N", "N", "Al", "Ga", "N", "Ga", "N", "N", "Ga", "N", "Al", "Al", "Al", "N", "N", "N", "N", "N", "Ga", "Ga", "Ga", "Al", "N", "Al", "N", "Al", "N", "Ga", "N", "Ga", "N", "Ga", "N", "Al", "N", "Al", "N", "Al", "N", "Ga", "N", "Ga", "N", "Ga", "N", "Al", "N", "Al", "N", "Al", "N", "Ga", "N", "Ga", "N", "Ga", "N", "Al", "N", "Al", "N", "Al", "N", "Ga", "N", "Ga", "N", "Ga", "N", "Al", "N", "Al", "N", "Al", "N", "Ga", "N", "Ga", "N", "Ga", "N", "Al", "Al", "Al", "N", "N", "N", "N", "N", "N", "Ga", "Ga", "Ga", "Al", "Al", "Al", "N", "N", "N", "N", "N", "N", "Ga", "Ga", "Ga", "La", "La", "Rh", "La", "Rh", "Rh", "Rh", "La", "Rh", "La", "Rh", "Rh", "Rh", "Rh", "Rh", "Rh", "La", "Rh", "La", "Rh", "Rh", "La", "Rh", "Rh", "Rh"], "cartesian_positions_angstrom": [[-2.996, 3.697, -18.118], [-5.309, 2.333, -18.046], [-2.882, 1.142, -18.074], [-9.222, 5.068, -17.744], [-7.919, 2.503, -17.323], [-5.706, 4.855, -16.757], [-1.059, 2.55, -16.6], [-3.678, 2.412, -15.931], [-6.233, 2.386, -15.391], [-2.052, 5.104, -15.215], [-8.578, 3.648, -14.979], [-7.92, 0.928, -14.153], [-4.74, 1.213, -13.804], [-0.112, 0.308, -13.34], [-6.474, 3.462, -13.286], [-3.124, 0.525, -13.171], [-1.427, 2.498, -13.139], [-6.321, 0.303, -13.114], [-9.429, 5.039, -11.414], [-3.144, 5.07, -11.371], [-6.307, 3.221, -11.368], [-3.06, 3.202, -11.339], [-0.059, 3.174, -11.304], [-6.294, 5.133, -11.243], [-4.664, 2.558, -10.522], [-1.556, 0.592, -10.467], [-7.901, 2.533, -10.485], [-7.895, 0.576, -10.449], [-4.702, 0.594, -10.437], [-1.586, 2.554, -10.275], [-4.72, 3.21, -8.661], [-1.567, 5.116, -8.628], [-4.711, 5.106, -8.629], [-7.877, 5.099, -8.63], [-7.863, 3.204, -8.645], [-1.572, 3.23, -8.52], [-6.294, 0.58, -7.729], [-3.144, 0.591, -7.718], [-9.435, 0.588, -7.712], [-6.287, 2.547, -7.743], [-3.176, 2.552, -7.699], [-9.41, 2.548, -7.693], [-6.292, 0.008, -5.91], [-6.29, 3.208, -5.913], [-3.145, 0.011, -5.902], [-3.152, 3.216, -5.888], [-9.436, 0.01, -5.899], [-9.431, 3.215, -5.886], [-7.864, 2.55, -4.994], [-7.864, 0.584, -4.994], [-4.718, 2.55, -4.994], [-4.718, 0.584, -4.994], [-1.573, 2.55, -4.994], [-1.573, 0.584, -4.994], [-4.718, 0.012, -3.178], [-4.718, 3.217, -3.178], [-1.573, 0.012, -3.178], [-1.573, 3.217, -3.178], [-7.864, 0.012, -3.178], [-7.864, 3.217, -3.178], [-6.291, 2.55, -2.27], [-6.291, 0.584, -2.27], [-3.145, 2.55, -2.27], [-3.145, 0.584, -2.27], [-9.436, 2.55, -2.27], [-9.436, 0.584, -2.27], [-3.145, 0.012, -0.454], [-3.145, 3.217, -0.454], [-9.436, 0.012, -0.454], [-9.436, 3.217, -0.454], [-6.291, 0.012, -0.454], [-6.291, 3.217, -0.454], [-4.718, 2.55, 0.454], [-4.718, 0.584, 0.454], [-1.573, 2.55, 0.454], [-1.573, 0.584, 0.454], [-7.864, 2.55, 0.454], [-7.864, 0.584, 0.454], [-1.573, 0.012, 2.27], [-1.573, 3.217, 2.27], [-7.864, 0.012, 2.27], [-7.864, 3.217, 2.27], [-4.718, 0.012, 2.27], [-4.718, 3.217, 2.27], [-3.145, 2.55, 3.178], [-3.145, 0.584, 3.178], [-9.436, 2.55, 3.178], [-9.436, 0.584, 3.178], [-6.291, 2.55, 3.178], [-6.291, 0.584, 3.178], [-9.436, 0.012, 4.994], [-9.436, 3.217, 4.994], [-6.291, 0.012, 4.994], [-6.291, 3.217, 4.994], [-3.145, 0.012, 4.994], [-3.145, 3.217, 4.994], [-1.568, 2.556, 5.918], [-1.568, 0.591, 5.897], [-7.867, 2.556, 5.917], [-7.868, 0.591, 5.894], [-4.72, 2.554, 5.9], [-4.718, 0.595, 5.874], [-4.714, 5.113, 7.661], [-7.883, 5.114, 7.696], [-1.556, 5.116, 7.703], [-4.726, 3.221, 7.724], [-7.875, 3.218, 7.754], [-1.557, 3.219, 7.754], [-6.288, 0.604, 8.533], [-3.149, 0.605, 8.546], [-9.433, 0.592, 8.63], [-3.151, 2.561, 8.641], [-6.292, 2.559, 8.66], [-9.432, 2.556, 8.713], [-6.279, 5.089, 10.271], [-3.152, 5.114, 10.31], [-0.002, 5.126, 10.452], [-3.168, 3.234, 10.459], [-6.299, 3.219, 10.504], [-9.423, 3.221, 10.586], [-4.722, 0.583, 11.256], [-7.816, 0.559, 11.283], [-1.602, 0.609, 11.282], [-1.607, 2.59, 11.487], [-4.714, 2.61, 11.515], [-7.849, 2.533, 11.577], [-6.34, 0.243, 13.108], [-2.984, 0.328, 13.258], [-2.337, 2.984, 13.929], [-9.288, 4.522, 13.88], [-4.948, 2.598, 14.113], [-7.649, 2.54, 14.306], [-0.651, 1.797, 15.474], [-5.368, 4.538, 16.065], [-3.279, 1.882, 16.202], [-1.879, 4.408, 16.834], [-5.968, 1.978, 16.703], [-8.356, 3.211, 16.948], [-8.218, 0.648, 16.835], [-6.565, 4.397, 18.53], [-4.2, 0.651, 18.494], [-4.193, 3.148, 18.473], [-1.024, 1.879, 18.74], [-9.066, 4.452, 19.218], [-6.998, 1.889, 19.92], [-2.309, 4.437, 19.963], [-4.966, 4.445, 20.672], [-3.522, 1.916, 21.166], [-0.39, 3.17, 21.442], [-0.412, 0.624, 21.437], [-7.494, 4.482, 21.412]]}}, {"contact_face": "(0001)", "contact_strains_percent": [2.5, -4.1], "area_angstrom2": 48.1, "formula": "Al27Ga29La17N57Rh39", "electron_barrier_eV": 2.63, "hole_barrier_eV": 1.55, "interface_energy_J_per_m2": 0.94, "rough_electron_barrier_at_the_opposite_face_eV": 2.36, "k_mesh": [6, 4, 1], "largest_force_eV_per_angstrom": 0.114, "relaxation_settled": true, "thickest_mixed_layer_angstrom": 1.1, "contact_atoms": 56, "contact_atoms_over_3.6_angstrom_from_the_semiconductors": 45, "structure_from_the_learned_potential": {"lattice_angstrom": [[0.0, 5.098, 0.0], [-9.436, 0.0, 0.0], [1.93, -1.868, 47.974]], "species": ["Rh", "Rh", "Rh", "Rh", "Rh", "Rh", "La", "La", "Rh", "Rh", "La", "La", "Rh", "Ga", "Ga", "N", "N", "N", "La", "Ga", "Al", "N", "Al", "Al", "N", "N", "Ga", "N", "N", "N", "Ga", "Ga", "Al", "Al", "N", "Al", "N", "N", "N", "N", "N", "Ga", "Ga", "Ga", "Al", "N", "Al", "N", "Al", "N", "Ga", "N", "Ga", "N", "Ga", "N", "Al", "N", "Al", "N", "Al", "N", "Ga", "N", "Ga", "N", "Ga", "N", "Al", "N", "Al", "N", "Al", "N", "Ga", "N", "Ga", "N", "Ga", "N", "Al", "N", "Al", "N", "Al", "N", "Ga", "N", "Ga", "N", "Ga", "N", "Al", "N", "Al", "N", "Al", "N", "Ga", "N", "Ga", "N", "Ga", "N", "Al", "Al", "N", "N", "Al", "N", "N", "Ga", "N", "Ga", "N", "Ga", "Al", "N", "Al", "N", "N", "Al", "N", "Ga", "N", "Ga", "N", "La", "La", "Rh", "Rh", "La", "La", "Rh", "Rh", "Rh", "Rh", "Rh", "Rh", "Rh", "Rh", "Rh", "Rh", "La", "La", "Rh", "Rh", "Rh", "Rh", "Rh", "Rh", "La", "La", "Rh", "Rh", "La", "La", "Rh", "Rh", "Rh", "Rh", "Rh", "Rh", "Rh", "Rh", "Rh", "Rh", "La", "La"], "cartesian_positions_angstrom": [[-0.624, 4.635, -18.894], [-5.346, 2.032, -18.865], [-7.688, 3.346, -18.918], [-2.989, 3.324, -18.874], [-7.716, 0.792, -18.687], [-2.978, 0.775, -18.664], [-5.398, 4.554, -17.47], [-0.5, 2.159, -17.334], [-2.074, 4.461, -16.526], [-6.932, 2.188, -16.466], [-3.616, 2.018, -15.927], [-8.185, 4.982, -15.254], [-1.016, 2.512, -14.429], [-1.707, 5.012, -14.14], [-4.834, 4.522, -13.944], [-0.105, 0.73, -13.346], [-6.536, 5.135, -13.263], [-3.345, 0.527, -13.152], [-7.512, 2.374, -13.119], [-3.184, 2.502, -13.068], [-0.026, 5.129, -11.482], [-9.332, 3.248, -11.422], [-6.322, 4.98, -11.343], [-3.177, 5.081, -11.317], [-3.148, 3.186, -11.304], [-6.316, 3.121, -11.233], [-1.47, 2.561, -10.522], [-7.892, 0.604, -10.497], [-1.576, 0.585, -10.501], [-4.753, 0.529, -10.444], [-4.74, 2.485, -10.404], [-7.908, 2.568, -10.285], [-1.567, 5.103, -8.666], [-7.878, 5.121, -8.635], [-1.559, 3.204, -8.67], [-4.725, 5.08, -8.617], [-4.71, 3.188, -8.606], [-7.871, 3.234, -8.532], [-3.139, 0.57, -7.738], [-0.011, 0.592, -7.73], [-6.3, 0.581, -7.725], [-3.123, 2.538, -7.734], [-0.029, 2.553, -7.691], [-6.276, 2.542, -7.688], [-6.292, 0.009, -5.898], [-6.288, 3.214, -5.888], [-3.142, 0.006, -5.909], [-3.141, 3.206, -5.913], [-9.438, 0.013, -5.902], [-9.442, 3.217, -5.89], [-7.864, 2.55, -4.994], [-7.864, 0.584, -4.994], [-4.718, 2.55, -4.994], [-4.718, 0.584, -4.994], [-1.573, 2.55, -4.994], [-1.573, 0.584, -4.994], [-4.718, 0.012, -3.178], [-4.718, 3.217, -3.178], [-1.573, 0.012, -3.178], [-1.573, 3.217, -3.178], [-7.864, 0.012, -3.178], [-7.864, 3.217, -3.178], [-6.291, 2.55, -2.27], [-6.291, 0.584, -2.27], [-3.145, 2.55, -2.27], [-3.145, 0.584, -2.27], [-9.436, 2.55, -2.27], [-9.436, 0.584, -2.27], [-3.145, 0.012, -0.454], [-3.145, 3.217, -0.454], [-9.436, 0.012, -0.454], [-9.436, 3.217, -0.454], [-6.291, 0.012, -0.454], [-6.291, 3.217, -0.454], [-4.718, 2.55, 0.454], [-4.718, 0.584, 0.454], [-1.573, 2.55, 0.454], [-1.573, 0.584, 0.454], [-7.864, 2.55, 0.454], [-7.864, 0.584, 0.454], [-1.573, 0.012, 2.27], [-1.573, 3.217, 2.27], [-7.864, 0.012, 2.27], [-7.864, 3.217, 2.27], [-4.718, 0.012, 2.27], [-4.718, 3.217, 2.27], [-3.145, 2.55, 3.178], [-3.145, 0.584, 3.178], [-9.436, 2.55, 3.178], [-9.436, 0.584, 3.178], [-6.291, 2.55, 3.178], [-6.291, 0.584, 3.178], [-9.436, 0.012, 4.994], [-9.436, 3.217, 4.994], [-6.291, 0.012, 4.994], [-6.291, 3.217, 4.994], [-3.145, 0.012, 4.994], [-3.145, 3.217, 4.994], [-1.568, 2.552, 5.893], [-1.569, 0.59, 5.89], [-7.86, 2.557, 5.926], [-7.858, 0.586, 5.913], [-4.725, 2.551, 5.891], [-4.729, 0.591, 5.887], [-4.75, 5.115, 7.693], [-1.558, 5.119, 7.704], [-4.746, 3.223, 7.697], [-1.555, 3.224, 7.702], [-7.847, 5.115, 7.735], [-7.848, 3.215, 7.766], [-3.173, 0.611, 8.53], [-3.153, 2.567, 8.557], [-9.412, 0.594, 8.614], [-9.437, 2.554, 8.659], [-6.291, 0.592, 8.682], [-6.271, 2.559, 8.695], [-3.21, 5.144, 10.311], [-3.164, 3.272, 10.349], [-0.001, 5.118, 10.43], [-0.09, 3.232, 10.47], [-6.139, 3.226, 10.514], [-6.241, 5.119, 10.516], [-1.619, 0.655, 11.096], [-1.678, 2.564, 11.298], [-4.665, 0.593, 11.421], [-4.574, 2.556, 11.452], [-7.874, 0.352, 11.504], [-7.826, 2.801, 12.027], [-2.124, 0.146, 13.273], [-8.387, 0.223, 13.626], [-3.38, 2.779, 13.712], [-5.373, 0.251, 14.0], [-0.359, 2.713, 14.79], [-7.444, 4.022, 15.847], [-7.444, 1.454, 15.926], [-5.118, 2.756, 15.884], [-2.813, 1.461, 16.018], [-0.398, 0.183, 16.078], [-2.814, 4.032, 16.067], [-2.022, 0.211, 18.179], [-6.753, 2.778, 18.081], [-3.575, 2.738, 18.164], [-8.178, 0.141, 18.117], [-0.421, 2.734, 18.281], [-5.143, 0.202, 17.952], [-0.396, 0.191, 20.28], [-5.145, 2.739, 20.237], [-2.762, 1.479, 20.338], [-7.493, 4.003, 20.333], [-2.762, 4.017, 20.338], [-7.478, 1.456, 20.275], [-0.38, 2.738, 21.846], [-5.11, 0.185, 21.727], [-1.92, 0.207, 22.578], [-6.65, 2.703, 22.566], [-3.477, 2.731, 23.323], [-8.164, 0.195, 23.349], [-1.069, 1.459, 24.879], [-5.786, 4.024, 24.729], [-1.072, 4.004, 24.763], [-5.796, 1.466, 24.881], [-3.429, 0.187, 24.875], [-8.143, 2.741, 24.902], [-0.334, 2.854, 27.004], [-5.047, 0.055, 26.996], [-1.812, 0.068, 27.014], [-6.495, 2.885, 27.008], [-8.151, 0.266, 26.998], [-3.413, 2.66, 26.928]]}, "structure_relaxed_in_r2scan": {"lattice_angstrom": [[0.0, 5.098, 0.0], [-9.436, 0.0, 0.0], [1.994, -1.84, 48.132]], "species": ["Rh", "Rh", "Rh", "Rh", "Rh", "Rh", "La", "La", "Rh", "Rh", "La", "La", "Rh", "Ga", "Ga", "N", "N", "N", "La", "Ga", "Al", "N", "Al", "Al", "N", "N", "Ga", "N", "N", "N", "Ga", "Ga", "Al", "Al", "N", "Al", "N", "N", "N", "N", "N", "Ga", "Ga", "Ga", "Al", "N", "Al", "N", "Al", "N", "Ga", "N", "Ga", "N", "Ga", "N", "Al", "N", "Al", "N", "Al", "N", "Ga", "N", "Ga", "N", "Ga", "N", "Al", "N", "Al", "N", "Al", "N", "Ga", "N", "Ga", "N", "Ga", "N", "Al", "N", "Al", "N", "Al", "N", "Ga", "N", "Ga", "N", "Ga", "N", "Al", "N", "Al", "N", "Al", "N", "Ga", "N", "Ga", "N", "Ga", "N", "Al", "Al", "N", "N", "Al", "N", "N", "Ga", "N", "Ga", "N", "Ga", "Al", "N", "Al", "N", "N", "Al", "N", "Ga", "N", "Ga", "N", "La", "La", "Rh", "Rh", "La", "La", "Rh", "Rh", "Rh", "Rh", "Rh", "Rh", "Rh", "Rh", "Rh", "Rh", "La", "La", "Rh", "Rh", "Rh", "Rh", "Rh", "Rh", "La", "La", "Rh", "Rh", "La", "La", "Rh", "Rh", "Rh", "Rh", "Rh", "Rh", "Rh", "Rh", "Rh", "Rh", "La", "La"], "cartesian_positions_angstrom": [[-0.631, 4.611, -18.937], [-5.345, 2.038, -18.93], [-7.69, 3.34, -18.833], [-2.98, 3.307, -18.859], [-7.712, 0.782, -18.811], [-2.965, 0.758, -18.784], [-5.365, 4.579, -17.47], [-0.49, 2.13, -17.291], [-2.062, 4.484, -16.569], [-6.9, 2.105, -16.509], [-3.614, 2.029, -15.927], [-8.114, 4.98, -15.204], [-0.99, 2.527, -14.42], [-1.7, 5.009, -14.16], [-4.845, 4.603, -14.006], [-0.103, 0.722, -13.354], [-6.532, 5.163, -13.221], [-3.325, 0.541, -13.156], [-7.486, 2.37, -13.105], [-3.153, 2.524, -13.074], [-0.022, 5.129, -11.477], [-9.33, 3.251, -11.399], [-6.322, 4.986, -11.326], [-3.177, 5.091, -11.327], [-3.141, 3.198, -11.31], [-6.323, 3.13, -11.213], [-1.47, 2.564, -10.524], [-7.894, 0.61, -10.478], [-1.577, 0.592, -10.501], [-4.748, 0.538, -10.441], [-4.734, 2.492, -10.413], [-7.913, 2.575, -10.272], [-1.566, 5.11, -8.668], [-7.881, 5.126, -8.629], [-1.557, 3.212, -8.668], [-4.724, 5.087, -8.62], [-4.709, 3.196, -8.608], [-7.87, 3.24, -8.516], [-3.138, 0.577, -7.738], [-0.013, 0.597, -7.724], [-6.297, 0.587, -7.722], [-3.122, 2.543, -7.737], [-0.03, 2.556, -7.688], [-6.273, 2.546, -7.686], [-6.293, 0.011, -5.9], [-6.287, 3.217, -5.884], [-3.142, 0.008, -5.912], [-3.141, 3.208, -5.914], [-9.44, 0.014, -5.903], [-9.442, 3.22, -5.885], [-7.864, 2.55, -4.994], [-7.864, 0.584, -4.994], [-4.718, 2.55, -4.994], [-4.718, 0.584, -4.994], [-1.573, 2.55, -4.994], [-1.573, 0.584, -4.994], [-4.718, 0.012, -3.178], [-4.718, 3.217, -3.178], [-1.573, 0.012, -3.178], [-1.573, 3.217, -3.178], [-7.864, 0.012, -3.178], [-7.864, 3.217, -3.178], [-6.291, 2.55, -2.27], [-6.291, 0.584, -2.27], [-3.145, 2.55, -2.27], [-3.145, 0.584, -2.27], [-9.436, 2.55, -2.27], [-9.436, 0.584, -2.27], [-3.145, 0.012, -0.454], [-3.145, 3.217, -0.454], [-9.436, 0.012, -0.454], [-9.436, 3.217, -0.454], [-6.291, 0.012, -0.454], [-6.291, 3.217, -0.454], [-4.718, 2.55, 0.454], [-4.718, 0.584, 0.454], [-1.573, 2.55, 0.454], [-1.573, 0.584, 0.454], [-7.864, 2.55, 0.454], [-7.864, 0.584, 0.454], [-1.573, 0.012, 2.27], [-1.573, 3.217, 2.27], [-7.864, 0.012, 2.27], [-7.864, 3.217, 2.27], [-4.718, 0.012, 2.27], [-4.718, 3.217, 2.27], [-3.145, 2.55, 3.178], [-3.145, 0.584, 3.178], [-9.436, 2.55, 3.178], [-9.436, 0.584, 3.178], [-6.291, 2.55, 3.178], [-6.291, 0.584, 3.178], [-9.436, 0.012, 4.994], [-9.436, 3.217, 4.994], [-6.291, 0.012, 4.994], [-6.291, 3.217, 4.994], [-3.145, 0.012, 4.994], [-3.145, 3.217, 4.994], [-1.568, 2.55, 5.894], [-1.57, 0.592, 5.892], [-7.86, 2.554, 5.925], [-7.859, 0.587, 5.909], [-4.725, 2.549, 5.889], [-4.726, 0.591, 5.887], [-4.746, 5.111, 7.694], [-1.563, 5.114, 7.707], [-4.742, 3.22, 7.69], [-1.559, 3.219, 7.699], [-7.853, 5.114, 7.731], [-7.85, 3.216, 7.763], [-3.172, 0.609, 8.539], [-3.155, 2.56, 8.556], [-9.416, 0.594, 8.612], [-9.443, 2.55, 8.655], [-6.293, 0.589, 8.668], [-6.267, 2.552, 8.679], [-3.214, 5.136, 10.328], [-3.166, 3.261, 10.335], [-0.004, 5.117, 10.429], [-0.091, 3.231, 10.46], [-6.132, 3.23, 10.493], [-6.247, 5.123, 10.498], [-1.62, 0.651, 11.112], [-1.683, 2.577, 11.328], [-4.687, 0.594, 11.409], [-4.561, 2.553, 11.46], [-7.871, 0.363, 11.492], [-7.803, 2.8, 11.988], [-2.05, 0.167, 13.301], [-8.367, 0.232, 13.64], [-3.416, 2.799, 13.763], [-5.368, 0.277, 13.98], [-0.331, 2.745, 14.766], [-7.435, 4.047, 15.924], [-7.43, 1.487, 15.942], [-5.1, 2.773, 15.95], [-2.808, 1.481, 16.041], [-0.38, 0.217, 16.147], [-2.798, 4.046, 16.076], [-2.048, 0.238, 18.197], [-6.772, 2.772, 18.115], [-3.561, 2.751, 18.218], [-8.116, 0.211, 18.187], [-0.396, 2.772, 18.287], [-5.129, 0.213, 18.005], [-0.376, 0.218, 20.274], [-5.13, 2.764, 20.252], [-2.722, 1.5, 20.394], [-7.44, 4.041, 20.373], [-2.723, 4.037, 20.376], [-7.438, 1.49, 20.362], [-0.326, 2.764, 21.908], [-5.062, 0.211, 21.821], [-1.892, 0.21, 22.642], [-6.608, 2.759, 22.643], [-3.448, 2.757, 23.391], [-8.142, 0.214, 23.422], [-1.034, 1.482, 24.925], [-5.762, 4.04, 24.897], [-1.042, 4.028, 24.911], [-5.759, 1.482, 24.912], [-3.373, 0.211, 25.004], [-8.086, 2.76, 25.028], [-0.275, 2.768, 27.085], [-5.019, 0.209, 27.086], [-1.745, 0.199, 27.132], [-6.416, 2.768, 27.136], [-8.089, 0.213, 27.131], [-3.363, 2.76, 27.055]]}}], "notes_on_the_results": {"notes": ["the search could add or remove atoms at the chemical potentials given, as if from a reservoir, and the interface energy includes what that gained; had the two crystals been their only source, with pure elements left over or the alloy's proportions shifted, the same cells would give 1.71 J/m², or less if those elements reacted in turn"]}, "run_times": ["structure search with the learned potential PET-MAD, 2 runs (151 to 169 atoms): 433 to 522 s each on 16 vCPUs (Intel Xeon).", "r²SCAN relaxation in our DFT code, 2 runs (151 to 169 atoms): 366 to 890 s each on 16 vCPUs (Intel Xeon).", "r²SCAN single point in our DFT code (151 atoms): 2,333 s on 16 vCPUs (Intel Xeon).", "r²SCAN single point in our DFT code (169 atoms): 503 s on 16 vCPUs (Intel Xeon)."]}